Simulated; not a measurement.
{"formula": "LaCu4P3", "space_group": "P4/mmm", "property": "orbital make-up of the electronic states", "method": {"name": "r²SCAN, with Löwdin's projections of the states", "program": "our DFT code", "known_error": "In our tests on 61 crystals, our DFT code and VASP agreed within 0.05 eV on a centre and 1 point on a share nine times in ten, but another choice of orbitals often changes a share by 10 to 60% of itself, and typically moves a centre by 0.1 eV, or by 0.3 for an early metal's d and 0.7 for a metal's p."}, "notes": ["Our DFT code projects the states on free atoms' orbitals, made orthogonal by Löwdin's method, and our own script averages over energy, so counts and shares are approximate.", "A shell's centre is the mean energy of the middle 80% of its filled states, over all its element's atoms, and its marks are the means around their 10% and 90% points. Its count includes its share of the bonds, so a formally empty shell has one too.", "Energies are from the Fermi level, and states are counted down to −12 eV, or −17 for La 5d and P 3p. A shell may have gaps between its marks, so its centre is a mean and needn't be a level. Weight in a distant band can pull a mark far out, and the centre too.", "Densities of states are of both spins, and are converged to about 5%, except beside narrow peaks and in dips. Those at the Fermi level are averaged over about 0.1 eV, so beside a steep edge they take in its tail.", "The rest of the states lies in shells that aren't named, such as most elements' outer s, or in no orbital, as between the atoms. Most metals' empty p shells aren't projected on, so their neighbours' counts and shares take in part of that weight.", "The d shell of La is wide enough to take in part of the neighbours' states, so its weight in the filled states and at the Fermi level can be too high.", "The f shell of La is empty in the free atom, so its count is mixed in from other states, and its weight in the filled states and at the Fermi level depends much on the projection."], "values": {"filled_shells": {"La 5d": {"electrons_per_atom": 2.1, "centre_eV": null, "lower_mark_eV": null, "upper_mark_eV": -0.5}, "La 4f": {"electrons_per_atom": 0.2, "centre_eV": -1.81, "lower_mark_eV": -5.6, "upper_mark_eV": -0.2}, "Cu 3d": {"electrons_per_atom": 9.7, "centre_eV": -3.46, "lower_mark_eV": -4.9, "upper_mark_eV": -2.0}, "P 3p": {"electrons_per_atom": 4.1, "centre_eV": -3.87, "lower_mark_eV": -6.5, "upper_mark_eV": -0.8}}, "states_at_the_fermi_level_per_eV_per_atom": 0.36, "mean_states_per_eV_per_atom_in_ranges_from_the_fermi_level": {"−1.5 to 0 eV": 0.54, "−0.3 to 0 eV": 0.35, "0 to 0.3 eV": 0.33, "0 to 1.5 eV": 0.26}, "shares_at_the_fermi_level_percent": {"P 3p": 50, "Cu 3d": 25, "La 5d": 12, "La 4f": 4, "the rest": 9}, "states_at_the_fermi_level_per_eV_per_atom_of_its_element": {"La 5d": 0.34, "La 4f": 0.1, "Cu 3d": 0.18, "P 3p": 0.48}}, "structure": {"cell": {"a": 3.871, "c": 8.427}, "sites": [["La", "1a", 0, 0, 0], ["Cu", "4i", 0, 0.5, 0.3377], ["P", "1b", 0, 0, 0.5], ["P", "2h", 0.5, 0.5, 0.1832]], "relaxed_in": "r²SCAN", "starting_structure": "a calculated one from the Alexandria database"}, "ground_state": {"method": "r²SCAN", "program": "our DFT code", "energy_above_hull_meV_per_atom": 10, "magnetic_order": "none"}, "notes_on_the_results": {"notes": ["Part of La 5d lies far down, among the s bands, which pull its lower mark down to −9.6 eV, and can pull its centre too, which comes out at −3.29 eV, so neither is given as a value.", "Within 1.5 eV of the Fermi level the density of states, per eV and atom and averaged over about 0.1 eV, is highest (0.76) at −1.10 eV. Within 1.5 eV of the Fermi level it is lowest (0.16) at +0.90 eV."]}, "run_times": {"this_property": ["Our DFT code, r²SCAN single point with density of states (8 atoms, 405 k-points, 2,312-point k-mesh for the density of states): 12 s on 16 vCPUs (AMD EPYC)."]}}